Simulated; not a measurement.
{"formula": "LaYPdZn", "space_group": "Amm2", "property": "electric field gradients and quadrupole couplings", "method": {"name": "r²SCAN", "program": "our DFT code", "known_error": "In our tests on 74 crystals, 83 quadrupole couplings of various elements lay typically 10% from the measured ones, and within 25% four times in five, though small ones can be far off."}, "notes": ["The gradients are for atoms at rest. Vzz is the tensor's principal value of largest size. A coupling is the size of eQVzz/h, for the isotope's tabulated quadrupole moment Q (Stone, IAEA, INDC(NDS)-0833, 2021).", "The gradient at Pd is what is left of large parts that cancel. In our repeats of gradients over 0.3 × 10²¹ V/m² that passed our other checks, our DFT code's and VASP's sizes differed by over a quarter at 3 of 36 sites of Pd and 12 of 55 of Pt."], "caution": "Some of these results are doubtful; see the notes after them.", "values": {"sites": {"La": {"Vzz_1e21_V_per_m2": -3.84, "asymmetry": 0.19, "Vzz_axis": "along a", "isotope": "139La", "quadrupole_coupling_size_MHz": 19.1, "highest_NQR_line_MHz": 4.09}, "Y": {"Vzz_1e21_V_per_m2": 2.27, "asymmetry": 0.18}, "Pd": {"Vzz_1e21_V_per_m2": -11.2, "asymmetry": 0.45, "isotope": "105Pd", "quadrupole_coupling_size_MHz": 179, "highest_NQR_line_MHz": 51.8}, "Zn": {"Vzz_1e21_V_per_m2": 3.59, "asymmetry": 0.16, "isotope": "67Zn", "quadrupole_coupling_size_MHz": 10.6, "highest_NQR_line_MHz": 3.16}}}, "structure": {"cell": {"a": 4.626, "b": 3.988, "c": 10.754}, "sites": [["La", "2a", 0, 0, 0], ["Y", "2b", 0.5, 0, 0.2802], ["Pd", "2a", 0, 0, 0.7168], ["Zn", "2b", 0.5, 0, 0.5728]], "relaxed_in": "r²SCAN", "starting_structure": "a calculated one from the Alexandria database"}, "ground_state": {"method": "r²SCAN", "program": "our DFT code", "energy_above_hull_meV_per_atom": 57, "magnetic_order": "none"}, "notes_on_the_results": {"notes": ["At Y, Pd and Zn, a coarser mesh of k-points may change the gradient by up to a quarter, or by 0.04 × 10²¹ V/m² where it is small."]}, "run_times": {"this_property": ["Our DFT code, r²SCAN single point with electric field gradients, 2 runs (4 atoms): 20 s (3,900 k-points) and 46 s (10,584 k-points) on 16 vCPUs (AMD EPYC)."]}}